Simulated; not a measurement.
{"formula": "RhPtZn4Si2", "space_group": "P-6m2", "property": "optical response and colour of a metal", "method": {"name": "r²SCAN", "program": "dft", "known_error": "In our tests on 21 metals, its reflectance near 633 nm missed the measured one by 4 percentage points in the median, but by 19 to 28 in copper, TiN and AuAl₂, and in an earlier test by 38 in VN."}, "notes": ["The spectrum is that of independent particles, without local fields or spin–orbit coupling. The free electrons' damping isn't calculated, but taken as 0.1 eV. The transitions between bands are smeared by 0.1 eV, and their lifetimes, which would smooth peaks and dips, are left out.", "A reflectance is a flat surface's at normal incidence, and the colour is that of its mirror reflection in daylight. They and ε are means over polarisations. The film is free-standing and has that mean ε, and the sunlight is AM1.5G. The sphere is far smaller than the wavelength, and a value for a range is a mean over photon energy. The dip is the lowest clear local minimum from 390 to 750 nm, and its place is only rough.", "The lowest plasmon is taken as the first energy at which ε₁ rises through zero with an ε₂ under 2, or under 5 if that zero is sharp. The strongest peak of energy loss can lie far higher. Over 8 eV ε₁ often grazes zero, so the plasmon can be many eV wide, and another zero could have counted. Its energy hasn't been tested against measurement."], "values": {"unscreened_plasma_energy_of_free_electrons_eV": 5.34, "least_unscreened_plasma_energy_over_polarisations_eV": 1.97, "polarisation_of_plasmon_and_onset": "across c", "lowest_plasmon_eV": 17.6, "interband_onset_eV": null, "reflectance_percent": {"450 nm": 52, "550 nm": 46, "633 nm": 44, "650 nm": 44}, "permittivity_at_633_nm": {"ε1": 8.5, "ε2": 14}, "dip_in_reflectance": {"wavelength_nm": 660, "reflectance_percent": 44}, "interband_ε2": {"0.5 eV": 26, "0.75 eV": 9.9, "1 eV": 5.8, "1.25 eV": 8.8, "1.5 eV": 11, "2 eV": 14, "3 eV": 15, "5 eV": 9.6}, "colour_CIELAB": {"L*": 73, "a*": 1, "b*": -5, "C*": 5}, "sunlight_absorbed_by_an_opaque_piece_percent": 48, "daylight_through_a_10_nm_film_percent": 28, "width_of_hyperbolic_range_eV": 0.33, "absorption_of_a_small_sphere_in_water_um2_per_um3": {"400 to 700 nm": 11, "700 to 1350 nm": 6.2}, "mean_interband_ε2_from_800_to_2500_nm": 11}, "structure": {"cell": {"a": 4.096, "c": 8.108}, "sites": [["Rh", "1a", 0, 0, 0], ["Pt", "1d", "1/3", "2/3", 0.5], ["Zn", "2g", 0, 0, 0.3213], ["Zn", "2h", "1/3", "2/3", 0.1668], ["Si", "1e", "2/3", "1/3", 0], ["Si", "1f", "2/3", "1/3", 0.5]], "relaxed_in": "r²SCAN", "starting_structure": "a calculated one from the Open Quantum Materials Database"}, "ground_state": {"method": "r²SCAN", "program": "dft", "energy_above_hull_meV_per_atom": 32, "magnetic_order": "none"}, "notes_on_the_results": {"notes": ["The free electrons' plasma energy is 5.34 eV (6.4 across c and 2.0 along c). The plasmon is given for light polarised across c, where the crystal conducts best. That polarisation's ε₁ first rises through zero at 1.50 eV, but with an ε₂ of 16 that is too damped to count as a plasmon. The lowest zero that is sharp, or has little loss, is the plasmon at 17.60 eV.", "Up to 8 eV, the mean ε₂ of the transitions between bands has local peaks of 29 at 0.4 eV, 19 at 2.8 eV and 15 at 3.7 eV. For light polarised across c, the ε₂ of the transitions between bands is already over 1 at 0.3 eV, the lowest energy that is looked at, so no onset is given. A clear window, in which it stays under 1 just above the plasmon, is looked for only where the plasmon lies under 5 eV.", "At 633 nm, depending on the polarisation, it reflects 47% across c and 40% along c, a contrast of 7 points.", "The absorption of a small sphere of it in water has no strong, clear peak between 0.5 and 5 eV, but rises to 50 μm² per μm³ by 5 eV. The sphere's plasmon needs ε₁ near −3.5 and a small ε₂.", "From 0.81 eV to 1.14 eV the crystal is hyperbolic: ε₁ is negative for one polarisation and positive for another, and in both larger in size than ε₂. The loss matters least at 0.96 eV, where ε is −29 + 12i across c and 10 + 4.1i along c. Its lower end is set by the positive ε₁, and just beyond it ε is 5.5 + 5.7i along c. Its upper end is set by the negative ε₁, and just beyond it ε is −11 + 11i across c."]}, "run_times": {"this_property": ["r²SCAN single point with independent-particle optics (8 atoms, 726 k-points, 94 bands, k·p interpolation between the k-points): 66 s on 4 vCPUs (AMD EPYC)."]}}